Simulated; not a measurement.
{"formula": "Cd3ZnTe4", "space_group": "P-43m", "property": "point defect", "of": {"defect": "In on Cd's site"}, "method": {"name": "r²SCAN+rVV10 supercell at one k-point, searched from several starting structures in PBEsol, corrected for its size, and set against HSE06's band edges, with the energies of the states that are stable or nearly so from a larger supercell of 96 atoms", "program": "VASP 6.6.1, with our DFT code for the band edges and the permittivity, and pydefect 0.10.1 for the correction", "known_error": "Twenty donors' levels were 0.15 eV from measured ones on average, but the seven deeper than 0.1 eV were 0.4 off and the worst 1.4; formation energies were 0.5 eV off for Schottky and Frenkel pairs, nearly all in halides, and a like calculation of neutral oxygen vacancies was 0.8 eV off; those tests had no larger supercell."}, "notes": ["Charges from +1 to −1 were calculated, in a supercell of 48 atoms whose images lie 11.1 Å apart. There, at one mean-value k-point, away from Γ, VASP relaxed twelve defect structures with PBEsol, and then, with r²SCAN+rVV10, the best at each charge that the defect held. A relaxation stops, often at its first step in the second functional, once it is predicted to gain under 4 meV more in the first or 8 meV in the second, and that gain is counted. One that runs out of steps may have up to 50 meV left. The size correction (after Kumagai and Oba) uses a static permittivity of 10.5.", "Only the nearest neighbours are listed, so longer bonds may be left out.", "The remaining notes are on the crystal's structure and ground state.", "The gap in r²SCAN+rVV10 is typically 20 to 30% too narrow, by our tests.", "With spin–orbit coupling a gap in r²SCAN+rVV10 is usually too narrow, so it needn't be nearer the real one than the gap without."], "values": {"host_band_gap_eV": 1.71, "stable_charges": [1, 0], "transition_levels": [{"charges": "+1/0", "above_valence_band_eV": 1.7, "below_conduction_band_eV": 0.01, "kind": "shallow donor"}], "formation_energy_with_fermi_level_at_valence_band_top_eV": {"+1": -0.78, "0": 0.92, "-1": 2.73}, "formation_energy_with_fermi_level_in_mid_gap_eV": 0.07, "growth_for_these_energies": {"favours_the_defect": "most", "chemical_potentials_from_elements_at_0_K_eV": {"In": -0.01, "Cd": -0.16}, "in_equilibrium_with": ["the phases into which the crystal would decompose, in its place", "solid CdTe from the Materials Project", "solid InTe (structure by analogy)"]}}, "structure": {"cell": {"a": 6.406}, "sites": [["Cd", "3c", 0, 0.5, 0.5], ["Zn", "1a", 0, 0, 0], ["Te", "4e", 0.2393, 0.2393, 0.2393]], "relaxed_in": "r²SCAN+rVV10", "starting_structure": "an ordered model of a disordered alloy, made by putting other elements into a structure from the Materials Project or the Crystallography Open Database and relaxing it with the learned potential PET-OMat"}, "ground_state": {"method": "r²SCAN+rVV10", "program": "our DFT code", "energy_above_hull_meV_per_atom": 8, "magnetic_order": "none"}, "notes_on_the_results": {"notes": ["Aligned by the mean electrostatic potential, HSE06's valence-band top lies 0.23 eV below r²SCAN+rVV10's, and its conduction-band bottom 0.20 eV above r²SCAN+rVV10's, whose gap is 1.28 eV with the supercell's settings. These values leave out spin–orbit coupling, which narrows the ground state's gap by 0.26 eV. Unless it is said below, a deep level stays put while those edges move, so its depth changes by that edge's shift.", "With r²SCAN+rVV10, VASP also relaxed the states that are stable or nearly so in a larger supercell, of 96 atoms whose images lie 15.7 Å apart, and corrected them likewise. That changed their energies by 0.00 eV at +1, −0.02 eV at 0 and −0.05 eV at −1. The results include those changes, while the structures and any other state's energy are the first cell's. Counting from the valence-band top, the first cell alone gave (+1/0) shallow, about 0.014 eV from the conduction-band bottom by a hydrogen-like model.", "The level (+1/0) is shallow: no deeper state of its electron was found by a search that began in PBEsol, and a hydrogen-like model with a calculated band mass of 0.11 free-electron masses binds it by roughly 0.014 eV. No negative state was found to be stable in the gap (though the crossing (+1/−1) lies only 0.05 eV inside the conduction band).", "At a charge of +1, it has 4 Te at 2.80 Å, where Cd had 4 Te at 2.82 Å.", "At a charge of −1 it or the atoms near it can rearrange, but the best such structure that was found misses being stable by 0.10 eV where it comes nearest: it has 3 Te at 2.96 to 3.02 Å, 2 Cd at 3.18 Å and 1 Zn at 3.39 Å, where Cd had 4 Te at 2.82 Å (of which 1 Te is now 4.29 Å away), and lies 1.9 Å off the site.", "These energies put the crystal 8 meV per atom above its competing phases of other formulas, which is within the functional's error, so it is taken as level with them, which narrows the chemical potentials' range or fixes them.", "With the Fermi level less than 0.78 eV above the valence-band top its energy is below zero, so it would form until it had pushed the Fermi level back."]}, "run_times": {"this_property": ["Our DFT code, r²SCAN single point, 2 runs (8 atoms): 6 s (32 k-points) and 8 s (128 k-points) on 4 vCPUs (AMD EPYC).", "Our DFT code, r²SCAN single point with band energies, 3 runs (8 atoms): from 8 s (32 k-points, bands at 19 k-points) to 10 s (5×5×5 k-mesh, bands at 4 k-points) on 4 vCPUs (AMD EPYC), summing to 26 s.", "Our DFT code, HSE06 single point with band energies (8 atoms, 54 k-points, bands at 1 k-point): 37 s on 16 vCPUs (AMD EPYC).", "Our DFT code, r²SCAN DFPT Γ-point phonons, permittivity and Born charges with their ground state (8 atoms, 5×5×5 k-mesh, 7×7×7 k-mesh for the density and further k-points of its own for the field's response): 77 s on 16 vCPUs (AMD EPYC).", "pydefect, finite-size charge corrections, 19 runs: 2 to 3 s each on 4 vCPUs, summing to 40 s.", "Its runs, timed or not, include those on the perfect crystal, and any on an element, but not those behind its hull of competing phases."]}}